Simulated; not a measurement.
{"formula": "Ba2ScO4", "space_group": "I4/mmm", "property": "band gap", "method": {"name": "HSE06, without phonons or spin–orbit coupling", "program": "The DFT code, with its own PAW data", "known_error": "We have no test on such magnets, and in our tests on 44 magnetic insulators of 3d metals HSE06 missed the measured gap by 0.7 eV on average."}, "notes": ["The remaining notes are on the crystal's structure and ground state.", "Without a U, r²SCAN can turn an insulating oxide or halide with moments into a metal.", "r²SCAN can give a metal moments that are too large, or that the real one lacks, and can choose the wrong order."], "structure": {"cell": {"a": 4.175, "c": 13.335}, "sites": [["Ba", "4e", 0, 0, 0.3579], ["Sc", "2a", 0, 0, 0], ["O", "4c", 0, 0.5, 0], ["O", "4e", 0, 0, 0.1591]], "relaxed_in": "r²SCAN", "starting_structure": "a calculated one from the Open Quantum Materials Database"}, "values": {"band_gap_eV": 0.25, "gap_type": null, "least_direct_gap_eV": null, "sizes_of_the_largest_moments_within_atomic_spheres_μB": {"O": 0.38}}, "ground_state": {"method": "r²SCAN", "program": "dft", "energy_above_hull_meV_per_atom": 57, "band_gap_eV": 0.0, "magnetic_order": "ferromagnetic"}, "notes_on_the_results": {"notes": ["By itself the majority spin has a gap of 5.19 eV, and the minority spin one of 0.25.", "The band edges were sought over the whole zone, but the least direct gap wasn't.", "HSE06's state is the lowest that the DFT code found in a search among other orbitals, spin states and valences, in the ground state's cell and magnetic order.", "It lies 5.0 meV per atom below the state that HSE06 reaches without a search, which has no gap.", "The search can miss a lower state, and doesn't try orders of the charges or orbitals that need a larger cell.", "The gap is from a k-mesh of 147 points, and changes by under 1% on one of 400."]}, "run_times": {"this_property": ["HSE06 single point (7 atoms, 147 k-points, spin-polarised): 19 s on 16 vCPUs (Intel Xeon).", "HSE06 search for a lower state of the electrons (7 atoms, 147 k-points, spin-polarised): 7.7 min on 16 vCPUs (Intel Xeon).", "HSE06 single point with a search for the band edges (7 atoms, 147 k-points, spin-polarised): 15 s on 16 vCPUs (Intel Xeon).", "HSE06 single point with a search for the band edges, on a denser k-mesh (7 atoms, 400 k-points, spin-polarised): 51 s on 16 vCPUs (Intel Xeon).", "Together these used 2.4 vCPU-hours."]}}